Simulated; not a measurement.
{"material": "amorphous Zr₆₇Cu₃₃", "family": "amorphous metals", "design": {"base": "Zr", "second": "Cu", "second_percent": 33, "third": null, "third_percent": 0, "fourth": null, "fourth_percent": 0}, "nominal_atomic_percent": {"Cu": 33.0, "Zr": 67.0}, "method": "One cell of this glass, which learned potentials quenched from the melt and DFT then relaxed. One cell's values scatter about the glass's. So fast a quench leaves more disorder than a real glass has, and the composition may really crystallise or unmix. VASP then calculated the cells in r²SCAN at one k-point, without spin. A cell counts as relaxed if no force is over 0.15 eV/Å. For the moduli, our DFT code relaxed the atoms of this cell further, to a tolerance of 0.01 eV/Å, in r²SCAN at one k-point, at VASP's volume and with spin treated as in VASP. No atom moved by more than 0.09 Å. Our DFT code then relaxed the atoms again under each of six strains, at ±1%. A cell gives no moduli if an atom then moves by over 0.15 Å. One k-point is coarse for a metal, so a finer mesh could move the moduli either way. The moduli are Voigt's averages, an upper bound. Neighbours are counted within the mean of their solid-angle shells, and their means are over the atoms. The mean bond length averages each kind of bond's median. The formation energy is from the elements' crystals and molecules, whose runs had their own cutoff and k-meshes, with no correction.", "check_against_measurements": {"summary": "Against measurements on amorphous metals, this method's mean error, and its root-mean-square error in a change, were: density 3% high and 9% (31 cases); Young's modulus 9% low and 17% (58 cases, and 2 with no value). Over amorphous materials of all sorts, they were 1% high and 2% for 50 bond lengths, and 1% high and 13% for 53 coordination numbers. No formation energy or thermal conductivity was compared. Magnetisations were compared almost only for alloys rich in Fe, Co and Ni. The spins start parallel, so a dilute alloy can keep a moment here and really be no ferromagnet, as Co₄₅Y₅₅ did, with 0.12 T. Moduli for which DFT relaxed the atoms under strain, as here, weren't compared with measurements. In those that were, a learned potential proposed how the atoms shift, which relaxes them less fully, and so gives stiffer values. So this record's method is probably further below measured moduli, on average, than that comparison shows.", "properties": {"density": {"bar": "missed, with an error in a change of 9%, against a bar of 5.5% and 80% for predicting no change", "least_change_taken_as_resolved": "10%"}, "Young's modulus": {"bar": "unchecked", "least_change_taken_as_resolved": "22%"}}}, "atoms_in_the_cell": {"Cu": 34, "Zr": 69}, "density_g_per_cm3": 7.049, "youngs_modulus_gpa": 61.105, "mean_coordination": 12.252, "mean_bond_length_angstrom": 3.011, "formation_energy_ev_per_atom": -0.012, "bulk_modulus_gpa": 107.128, "shear_modulus_gpa": 21.747, "failures": [], "structure_from_the_learned_potential": {"cubic_cell_side_angstrom": 12.594, "positions_angstrom": {"Cu": [[11.525, 2.059, 11.537], [11.179, 7.28, 7.408], [9.425, 10.722, 5.226], [9.278, 8.492, 6.278], [11.681, 5.012, 11.503], [11.232, 8.091, 11.282], [9.425, 6.083, 2.317], [0.644, 11.292, 11.508], [8.17, 2.743, 6.22], [1.446, 5.771, 12.238], [11.375, 0.001, 5.656], [11.428, 4.34, 2.841], [6.648, 2.817, 4.341], [4.017, 9.239, 11.972], [7.414, 9.529, 4.472], [2.68, 5.388, 8.465], [5.722, 11.212, 4.841], [7.951, 6.026, 9.497], [10.185, 1.935, 4.588], [7.82, 2.345, 12.037], [10.502, 6.365, 9.598], [10.882, 2.038, 2.079], [6.245, 10.06, 0.259], [11.666, 4.808, 8.11], [3.474, 6.065, 6.071], [7.281, 7.49, 7.473], [4.488, 3.57, 8.328], [6.963, 0.006, 0.032], [4.909, 11.842, 1.39], [5.444, 12.053, 8.654], [0.462, 1.634, 6.896], [3.51, 11.362, 3.584], [0.201, 8.087, 3.417], [7.635, 0.561, 7.888]], "Zr": [[5.022, 7.034, 0.657], [10.734, 10.782, 10.811], [2.609, 8.299, 7.933], [2.473, 10.839, 0.988], [0.621, 3.272, 9.61], [10.488, 12.067, 3.129], [10.997, 6.565, 4.556], [11.827, 6.596, 1.129], [6.051, 4.844, 6.002], [8.04, 0.322, 5.162], [0.066, 0.257, 1.047], [1.285, 8.725, 11.516], [2.443, 10.917, 9.535], [6.623, 4.578, 2.136], [3.955, 10.966, 6.725], [4.641, 11.804, 11.323], [5.16, 9.276, 9.144], [5.372, 0.781, 3.418], [7.619, 11.142, 10.299], [7.26, 10.405, 7.097], [2.127, 1.158, 11.532], [9.653, 0.235, 0.195], [0.832, 11.384, 3.625], [2.433, 8.85, 4.701], [9.167, 8.613, 9.115], [5.226, 2.089, 0.491], [0.558, 6.434, 9.709], [7.658, 6.954, 4.678], [5.295, 6.164, 8.614], [9.859, 8.949, 3.175], [3.918, 3.382, 3.933], [8.136, 1.7, 2.287], [8.951, 4.215, 4.146], [3.464, 3.759, 10.789], [2.338, 3.562, 6.585], [12.377, 9.379, 8.772], [5.354, 1.576, 6.593], [7.492, 7.691, 1.772], [2.241, 7.718, 1.65], [5.145, 8.276, 6.019], [2.889, 1.17, 8.594], [7.213, 3.425, 8.513], [6.407, 4.636, 11.49], [2.801, 0.827, 5.23], [3.454, 4.598, 1.212], [9.195, 0.98, 9.959], [9.111, 6.464, 11.937], [9.182, 5.442, 7.122], [5.054, 9.377, 2.832], [3.548, 6.849, 10.796], [2.642, 1.291, 2.024], [11.773, 9.429, 5.601], [1.359, 5.255, 3.544], [11.848, 4.039, 5.681], [12.385, 0.353, 9.41], [12.192, 9.736, 1.298], [5.801, 1.645, 10.167], [6.78, 8.097, 11.122], [0.294, 1.95, 3.894], [9.752, 3.853, 10.152], [10.163, 11.355, 7.839], [4.404, 6.448, 3.584], [0.887, 6.523, 6.384], [0.544, 3.416, 0.67], [9.161, 9.573, 0.236], [9.658, 3.87, 0.707], [0.931, 11.48, 6.843], [7.577, 11.274, 2.367], [10.414, 2.077, 7.479]]}}, "structure_relaxed_by_dft": {"cubic_cell_side_angstrom": 12.582, "positions_angstrom": {"Cu": [[11.578, 2.177, 11.669], [11.192, 7.18, 7.36], [9.433, 10.683, 5.25], [9.3, 8.445, 6.277], [11.67, 4.982, 11.499], [11.272, 8.118, 11.293], [9.418, 6.063, 2.301], [0.758, 11.31, 11.542], [8.197, 2.756, 6.214], [1.501, 5.735, 12.19], [11.346, 12.498, 5.663], [11.433, 4.363, 2.837], [6.633, 2.772, 4.352], [4.015, 9.315, 11.791], [7.46, 9.526, 4.424], [2.718, 5.548, 8.342], [5.804, 11.182, 4.828], [7.962, 6.002, 9.568], [10.182, 1.926, 4.617], [7.775, 2.335, 12.068], [10.51, 6.374, 9.62], [10.95, 2.071, 2.125], [6.205, 10.028, 0.282], [11.622, 4.724, 8.169], [3.485, 5.85, 5.949], [7.266, 7.521, 7.5], [4.317, 3.575, 7.703], [7.033, 12.531, 12.571], [4.893, 11.864, 1.417], [5.427, 12.028, 8.723], [0.394, 1.51, 7.054], [3.457, 11.314, 3.714], [0.152, 8.209, 3.342], [7.669, 0.506, 7.893]], "Zr": [[4.936, 7.224, 0.584], [10.763, 10.778, 10.815], [2.539, 8.378, 7.892], [2.501, 10.723, 1.107], [0.645, 3.336, 9.78], [10.456, 12.066, 3.123], [11.03, 6.612, 4.494], [11.797, 6.537, 1.095], [6.109, 4.82, 5.911], [8.065, 0.309, 5.122], [0.127, 0.261, 1.048], [1.399, 8.732, 11.451], [2.455, 10.95, 9.48], [6.584, 4.443, 2.12], [4.05, 10.929, 6.701], [4.624, 11.83, 11.34], [5.149, 9.189, 9.059], [5.283, 0.78, 3.515], [7.573, 11.106, 10.221], [7.252, 10.382, 7.069], [2.279, 1.297, 11.573], [9.809, 0.335, 0.174], [0.759, 11.338, 3.646], [2.407, 8.858, 4.652], [9.189, 8.617, 9.078], [5.228, 1.985, 0.592], [0.584, 6.381, 9.7], [7.662, 6.977, 4.68], [5.385, 5.985, 8.554], [9.831, 8.967, 3.107], [3.85, 3.438, 4.028], [8.152, 1.698, 2.32], [8.948, 4.192, 4.104], [3.557, 3.868, 10.422], [1.878, 3.593, 6.676], [12.331, 9.294, 8.79], [5.452, 1.42, 6.595], [7.434, 7.587, 1.812], [2.123, 7.611, 1.625], [5.107, 8.19, 5.968], [2.904, 1.233, 8.629], [7.107, 3.336, 8.468], [6.417, 4.682, 11.544], [2.773, 0.872, 5.35], [3.634, 4.57, 1.052], [9.124, 0.979, 9.996], [9.152, 6.523, 11.982], [9.084, 5.482, 7.165], [5.058, 9.386, 2.876], [3.628, 6.789, 10.725], [2.602, 1.247, 2.196], [11.772, 9.401, 5.665], [1.36, 5.246, 3.519], [11.686, 4.158, 5.67], [12.346, 0.424, 9.578], [12.081, 9.802, 1.198], [5.67, 1.688, 10.238], [6.787, 8.086, 11.038], [0.261, 1.942, 4.101], [9.664, 3.848, 10.172], [10.109, 11.391, 7.885], [4.456, 6.46, 3.467], [0.918, 6.561, 6.319], [0.648, 3.433, 0.735], [9.057, 9.679, 0.201], [9.653, 3.83, 0.685], [0.971, 11.424, 6.845], [7.572, 11.337, 2.37], [10.419, 2.058, 7.479]]}}, "run_times": ["tight r²SCAN relaxation in our DFT code, 6 runs (97 to 103 atoms): 71 to 141 s each on 16 vCPUs (AMD EPYC, Intel Xeon).", "r²SCAN relaxations in our DFT code at a strain of each sign, 21 runs (97 to 103 atoms): 78 to 438 s each on 16 vCPUs (AMD EPYC, Intel Xeon)."]}